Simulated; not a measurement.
{"formula": "LiCaUF8", "space_group": "I-4", "property": "dielectric response", "method": {"name": "r²SCAN+U (U = 1 eV on uranium) finite displacements for the vibrations and the Born charges, by forces and Berry phases, and HSE06 perturbation theory for the electronic permittivity, at 0 K, in its magnetic order", "program": "dft", "known_error": "In our tests of this method on magnetic insulators in which HSE06 gave a value, most of them with a U, the electronic permittivity was typically 5% from the measured one (12 crystals, whose mean errors reached 10%), and the static one typically 7% (15, many measured at room temperature, whose mean errors reached 21%)."}, "notes": ["Perturbation theory here doesn't take r²SCAN with spin, so the electronic permittivity is HSE06's, on the same structure.", "The indices and the reflectance, at normal incidence, hold well below the gap and above the vibrations, and the polarisability is by Clausius and Mossotti's relation. A single permittivity is a mean over directions, and the single index and the reflectance follow from the mean electronic permittivity. The principal indices are listed lowest first, and the birefringence is their spread.", "Tensors have x along a and y in the plane of a and b, and a Born tensor is that of the atom at its site's listed position, with a row for each direction of the field. An element's sites are numbered in the structure's order.", "The listed frequencies are harmonic, at Γ and transverse, with each degenerate set given once. Stability away from Γ wasn't calculated.", "The static permittivity is for a cell that keeps its shape, so it leaves out any part from a piezoelectric strain.", "The values leave out spin–orbit coupling.", "The remaining notes are on the crystal's structure and ground state.", "The ground state's moments on uranium are the spins alone, without the orbital moments that spin–orbit coupling brings. The real moments on uranium, and their order, may be quite different, or they may vanish.", "In our tests on UO₂, CeO₂ and CeF₃, the gap in r²SCAN+U was about 1 to 3 eV too narrow (against the measured gaps in Chen and Kaltsoyannis, J. Phys. Chem. C 126, 11426, 2022; Lukens et al., Chemical Science, 2023; and Itoh et al., Journal of Luminescence, 2009).", "With spin–orbit coupling a gap in r²SCAN+U is usually too narrow, so it needn't be nearer the real one than the gap without.", "r²SCAN+U can choose the wrong magnetic order, or give one to a crystal that really has none."], "caution": "The crystal's structure or ground state is in some doubt; see the notes after the results.", "structure": {"cell": {"a": 5.246, "c": 10.842}, "sites": [["Li", "2a", 0, 0, 0], ["Ca", "2c", 0, 0.5, 0.25], ["U", "2b", 0, 0, 0.5], ["F", "8g", 0.1654, 0.2027, 0.6556], ["F", "8g", 0.1743, 0.722, 0.0738]], "relaxed_in": "r²SCAN+U (U = 1 eV on uranium)", "starting_structure": "a calculated one from the Materials Project"}, "values": {"static_permittivity": 9.12, "electronic_permittivity": 2.31, "ionic_permittivity": 6.81, "refractive_index": 1.52, "principal_refractive_indices": [1.51, 1.51, 1.542], "birefringence": 0.032, "reflectance_below_the_gap": 0.043, "electronic_polarisability_Å3_per_formula_unit": 10.8, "static_permittivity_tensor": [[9.92, 0, 0], [0, 9.92, 0], [0, 0, 7.54]], "electronic_permittivity_tensor": [[2.28, 0, 0], [0, 2.28, 0], [0, 0, 2.38]], "born_charges_e": [{"site": "Li", "mean": 1.16, "tensor": [[1.37, -0.11, 0], [0.11, 1.37, 0], [0, 0, 0.74]]}, {"site": "Ca", "mean": 2.5, "tensor": [[2.24, -0.08, 0], [0.08, 2.24, 0], [0, 0, 3.01]]}, {"site": "U", "mean": 5.72, "tensor": [[5.61, 0.08, 0], [-0.08, 5.61, 0], [0, 0, 5.94]]}, {"site": "F1", "mean": -1.19, "tensor": [[-1.18, -0.18, -0.63], [-0.18, -0.89, -0.36], [-0.61, -0.32, -1.51]]}, {"site": "F2", "mean": -1.15, "tensor": [[-1.55, 0.53, 0.47], [0.48, -1.0, -0.09], [0.41, -0.11, -0.91]]}], "infrared_active_frequencies_cm-1": [98, 151, 169, 174, 198, 202, 240, 266, 300, 316, 364, 375, 380, 393, 422, 446], "permittivity_that_each_adds": [2.21, 0.71, 0.07, 0.06, 0.63, 0.16, 0.26, 0.58, 0.76, 0.14, 0.15, 0.09, 0.0, 0.44, 0.3, 0.24], "other_optical_frequencies_cm-1": [119, 188, 270, 342, 389, 546], "highest_polar_longitudinal_frequency_cm-1": 560}, "ground_state": {"method": "r²SCAN+U", "program": "dft", "energy_above_hull_meV_per_atom": 56, "magnetic_order": "ferromagnetic", "kind_of_order_is_decided_in_this_method": false}, "notes_on_the_results": {"notes": ["Of the 6.81 that the ions add to the mean permittivity, 2.21 comes from the vibration at 98 cm⁻¹ (kinetic energy 93% F), 0.76 from that at 300 cm⁻¹ (85% F and 11% Ca) and 0.71 from that at 151 cm⁻¹ (64% F, 20% U and 16% Ca). The polar vibrations' mean frequency, weighted by what each adds and taken over inverse squares, is 147 cm⁻¹.", "The lowest optical vibration's kinetic energy is 93% F, and the highest one's 100% F.", "For comparison, the crystal was relaxed again and calculated wholly in PBEsol, with a U of 4 eV on uranium. Its volume there is 0.7% larger. Its gap on the k-mesh is then 3.13 eV. That gives a mean electronic permittivity of 2.48 and a static one of 8.97, with the lowest vibration at 99 cm⁻¹. That relaxation, and any run in PBEsol with phonons or Berry phases, count in this record's times, but not in its values.", "The remaining notes are on the crystal's structure and ground state.", "The magnetic order is undecided, since the lowest states are too close to rank with confidence."]}, "run_times": {"this_property": ["r²SCAN+U finite-difference Γ-point phonons with their ground state (11 atoms, 5×5×5 k-mesh, spin-polarised): 9.3 min on 16 vCPUs (AMD EPYC).", "r²SCAN+U single point with Berry-phase polarisation (11 atoms, 6×6×6 k-mesh, spin-polarised): 64 s on 4 vCPUs (AMD EPYC).", "r²SCAN+U single point with Berry-phase polarisation, 18 runs (11 atoms, 6×6×6 k-mesh, spin-polarised): 25 to 91 s each on 16 vCPUs (AMD EPYC), summing to 15 min.", "HSE06 single point (11 atoms, 32 k-points, spin-polarised): 52 s on 16 vCPUs (AMD EPYC).", "HSE06 DFPT permittivity and Born charges with their ground state (11 atoms, 32 k-points, spin-polarised): 7.4 min on 16 vCPUs (AMD EPYC).", "PBEsol+U single point, 5 runs (11 atoms, spin-polarised): from 5 s (32 k-points, light settings) to 17 s (75 k-points) on 4 vCPUs, summing to 52 s.", "PBEsol+U search for the lowest filling of the orbitals, 2 runs (11 atoms, 16 k-points, spin-polarised, light settings): 6 to 15 s each on 4 vCPUs (Intel Xeon).", "PBEsol+U relaxation (11 atoms, 75 k-points, spin-polarised, 6 steps): 32 s on 4 vCPUs (AMD EPYC 9R45).", "PBEsol+U single point with band energies, 2 runs (11 atoms, 245 k-points, spin-polarised): 29 s (bands at 82 k-points) and 31 s (bands at 15 k-points) on 4 vCPUs.", "PBEsol+U DFPT Γ-point phonons, permittivity and Born charges with their ground state (11 atoms, 75 k-points, spin-polarised): 2.3 min on 16 vCPUs (AMD EPYC).", "Together these used 9.6 vCPU-hours."]}}